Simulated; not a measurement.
{"formula": "Y3MgSc3Se8", "space_group": "R-3m", "property": "plasma frequency and Fermi velocity", "method": {"name": "r²SCAN", "program": "The DFT code and BoltzTraP2 26.3.1", "known_error": "In our tests on 28 metals, its plasma frequencies missed the measured ones by 13% in the median and were mostly too high, most of all in the magnets Fe and FeSn, at 1.7 and 2.6 times the measured."}, "notes": ["BoltzTraP2 interpolated the bands from 3281 irreducible k-points. The sums over the Fermi surface are at 300 K, without spin–orbit coupling. The plasma frequency is Drude's, unscreened. All electrons are taken to have one mean free path λ, which isn't calculated. Correlations that make electrons heavier are left out."], "structure": {"cell": {"a": 7.879, "c": 19.471}, "sites": [["Y", "9d", 0.5, 0, 0.5], ["Mg", "3a", 0, 0, 0], ["Sc", "9e", 0.5, 0, 0], ["Se", "6c", 0, 0, 0.255], ["Se", "18h", 0.166, 0.834, 0.5879]], "relaxed_in": "r²SCAN", "starting_structure": "a calculated one from the Alexandria database"}, "values": {"plasma_frequency_eV": 3.91, "rms_fermi_velocity_1e5_m_per_s": 6.72, "resistivity_times_mean_free_path_1e-16_ohm_m2": 22.6, "lowest_plasma_frequency_eV": 3.71, "highest_plasma_frequency_eV": 4.0, "resistivity_times_mean_free_path_along_best_axis_1e-16_ohm_m2": 21.8, "resistivity_times_mean_free_path_along_worst_axis_1e-16_ohm_m2": 24.4}, "ground_state": {"method": "r²SCAN", "program": "dft", "energy_above_hull_meV_per_atom": 24, "magnetic_order": "none"}, "notes_on_the_results": {"notes": ["The plasma frequency is 4.00 eV in the ab plane and 3.71 along c, with a root mean square of 3.91. On their own k-mesh, these sums have 0.30 states per eV and atom at the Fermi level.", "The resistivity times λ is 21.8 × 10⁻¹⁶ Ω m² in the ab plane and 24.4 along c, with a harmonic mean of 22.6."]}, "run_times": {"this_property": ["r²SCAN single point with band energies, 12 runs (15 atoms, 5×5×5 k-mesh): from 10 s (bands at 80 k-points) to 87 s (bands at 1,641 k-points) on 16 vCPUs, summing to 8.4 min.", "BoltzTraP2, band interpolation and Boltzmann transport, 5 runs (15 atoms, 6 bands): from 3 s (80 irreducible k-points) to 8 s (1,156 irreducible k-points) on 4 vCPUs (Intel Xeon), summing to 25 s.", "BoltzTraP2, band interpolation and Boltzmann transport (15 atoms, 6 bands, 3,281 irreducible k-points): 40 s on 32 vCPUs (Intel Xeon).", "Together these used 2.6 vCPU-hours."]}}